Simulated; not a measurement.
{"formula": "K2CN2", "space_group": "C2/m", "property": "spin–orbit splittings at the band edges", "method": {"name": "r²SCAN with spin–orbit coupling", "program": "dft", "known_error": "In our tests on 11 semiconductors with no atom heavier than tellurium, r²SCAN's split-off energies were typically 5% under the measured ones (in Carrier and Wei, arXiv:cond-mat/0403409), while its gaps are usually too narrow, and its spin splittings have had only one test against measurement (Sakano et al., arXiv:1205.3005)."}, "notes": ["The bands, and so the gap, were made self-consistent with spin–orbit coupling, with no atom moved.", "The crystal has an inversion, which with time reversal keeps every level twofold, so no band's spins are split.", "The remaining notes are on the crystal's structure and ground state.", "The gap in r²SCAN is typically 20 to 30% too narrow, by our tests."], "caution": "The crystal's structure or ground state is in some doubt; see the notes after the results.", "structure": {"cell": {"a": 5.784, "b": 5.686, "c": 5.74, "beta": 108.41}, "sites": [["K", "4i", 0.3239, 0, 0.7127], ["C", "2a", 0, 0, 0], ["N", "4i", 0.1606, 0, 0.2021]], "relaxed_in": "r²SCAN", "starting_structure": "a calculated one from the Materials Project"}, "values": {"r²SCAN_gap_without_the_coupling_eV": 3.87, "r²SCAN_gap_with_the_coupling_eV": 3.87, "valence_top_at": "Γ", "conduction_bottom_at": "Γ", "valence_spin_splitting_meV": 0, "valence_spin_splitting_coefficient_α_eV_Å": 0, "conduction_spin_splitting_meV": 0, "conduction_spin_splitting_coefficient_α_eV_Å": 0}, "ground_state": {"method": "r²SCAN", "program": "dft", "energy_above_hull_meV_per_atom": 0, "magnetic_order": "none"}, "notes_on_the_results": {"notes": ["Without the coupling, neither edge is a threefold level that lies clear of the other bands, so no split-off energy is given.", "The remaining notes are on the crystal's structure and ground state.", "Learned potentials relaxed some other structures of this formula and put them higher, and DFT didn't calculate them, so one may still be lower."]}, "run_times": {"this_property": ["r²SCAN+SOC single point with band energies (5 atoms, 96 k-points, with a search for the band edges over many further k-points): 7 s on 16 vCPUs (Intel Xeon)."]}}